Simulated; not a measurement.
{"series": "A free film of a compound in the phase tetragonal (P4₂/nmc) with (100) faces, 8 layers of cations thick, at its crystal's own lattice, with 3 × (O replaced by 2 F) on each face of the cell", "what_changes": "the compound", "about": "These values are gathered from the members' own records, and the series may have further members that aren't given here. A pair of members is compared in the methods that have both. The methods disagree on it if two put it in opposite orders, each by more than any stated margin, and it's otherwise too close to tell if one is within that margin. Signs are counted likewise. A percentage is null where the mean size is within the margin. Agreement between methods doesn't show that they're right.", "quantities": [{"quantity": "the mean surface energy of its two faces, against free HF and H2O at 0 K, in J/m²", "methods_and_checks": ["Single points, in VASP unless another code is named, on r²SCAN+rVV10 structures that the learned potential PET-MAD searched, at 0 K with static nuclei. One-shot HSE06 is HSE06's energy and levels on r²SCAN+rVV10's orbitals, without self-consistency. It hasn't been checked against measurements. A search with twice the effort, from another seed, found a lower form, by over 0.02 J/m², in 3 of 34 films with an ending or moved ions that keep their phase. The largest gain was 0.09 J/m², or 8% of their mean surface energy. The records give the forms so found, but a film with no such start may have missed as much."], "members": [{"member": "HfO2", "note": "A film that we count as having left this phase is 0.03 J/m² lower in r²SCAN+rVV10. It was cut through a plane of cations, which left at least one face grooved or stepped, with its outer plane only partly filled. Its layers here are equal groups of cations in order of their heights as cut, and one may span two planes. It lies on another cut of the crystal than the one that breaks the fewest bonds, on which it ended higher or left its phase. Like films may lie on either cut, and a difference between them can be mainly due to that.", "r²SCAN+rVV10": -1.058, "r²SCAN": -1.236, "PBEsol": -1.021, "LDA": -1.128, "one-shot HSE06": -1.101}, {"member": "ZrO2", "note": "It was cut through a plane of cations, which left at least one face grooved or stepped, with its outer plane only partly filled. Its layers here are equal groups of cations in order of their heights as cut, and one may span two planes. It lies on another cut of the crystal than the one that breaks the fewest bonds, on which it ended higher or left its phase. Like films may lie on either cut, and a difference between them can be mainly due to that.", "r²SCAN+rVV10": -1.066, "r²SCAN": -1.23, "PBEsol": -1.028, "LDA": -1.126, "one-shot HSE06": -1.115}, {"member": "Hf0.5Zr0.5O2", "note": "It was cut through a plane of cations, which left at least one face grooved or stepped, with its outer plane only partly filled. Its layers here are equal groups of cations in order of their heights as cut, and one may span two planes. It lies on another cut of the crystal than the one that breaks the fewest bonds, on which it ended higher or left its phase. Like films may lie on either cut, and a difference between them can be mainly due to that. The bare film that its change counts from lies on another cut of the crystal, so that change includes rearranging the film from one cut to the other. The bare film that its change counts from is only metastable, 0.30 J/m² over one that has left the phase, in r²SCAN+rVV10.", "r²SCAN+rVV10": -1.065, "r²SCAN": -1.235, "PBEsol": -1.026, "LDA": -1.13, "one-shot HSE06": -1.109}], "agreement": {"margin": 0.02, "all methods": {"on_each_member's_sign": {"agree": 3, "disagree": 0}, "on_each_pair's_order": {"agree": 0, "disagree": 0, "too_close_to_tell": 3}}, "r²SCAN against r²SCAN+rVV10": {"on_each_member's_sign": {"agree": 3, "disagree": 0}, "on_each_pair's_order": {"agree": 0, "disagree": 0, "too_close_to_tell": 3}, "mean_difference": -0.171, "mean_absolute_difference_as_percent_of_the_mean_size": 16.1, "mean_absolute_difference_in_changes_between_members_as_percent_of_their_mean_size": null}, "PBEsol against r²SCAN+rVV10": {"on_each_member's_sign": {"agree": 3, "disagree": 0}, "on_each_pair's_order": {"agree": 0, "disagree": 0, "too_close_to_tell": 3}, "mean_difference": 0.038, "mean_absolute_difference_as_percent_of_the_mean_size": 3.6, "mean_absolute_difference_in_changes_between_members_as_percent_of_their_mean_size": null}, "LDA against r²SCAN+rVV10": {"on_each_member's_sign": {"agree": 3, "disagree": 0}, "on_each_pair's_order": {"agree": 0, "disagree": 0, "too_close_to_tell": 3}, "mean_difference": -0.065, "mean_absolute_difference_as_percent_of_the_mean_size": 6.1, "mean_absolute_difference_in_changes_between_members_as_percent_of_their_mean_size": null}, "one-shot HSE06 against r²SCAN+rVV10": {"on_each_member's_sign": {"agree": 3, "disagree": 0}, "on_each_pair's_order": {"agree": 0, "disagree": 0, "too_close_to_tell": 3}, "mean_difference": -0.0453, "mean_absolute_difference_as_percent_of_the_mean_size": 4.3, "mean_absolute_difference_in_changes_between_members_as_percent_of_their_mean_size": null}}}, {"quantity": "the film's energy over the compound's usual crystal, against free HF and H2O at 0 K, in meV per cation", "methods_and_checks": ["Single points, in VASP unless another code is named, on r²SCAN+rVV10 structures that the learned potential PET-MAD searched, at 0 K with static nuclei. One-shot HSE06 is HSE06's energy and levels on r²SCAN+rVV10's orbitals, without self-consistency. It hasn't been checked against measurements. A search with twice the effort, from another seed, found a lower form, by over 0.02 J/m², in 3 of 34 films with an ending or moved ions that keep their phase. The largest gain was 0.09 J/m², or 8% of their mean surface energy. The records give the forms so found, but a film with no such start may have missed as much."], "members": [{"member": "HfO2", "note": "A film that we count as having left this phase is 0.03 J/m² lower in r²SCAN+rVV10. It was cut through a plane of cations, which left at least one face grooved or stepped, with its outer plane only partly filled. Its layers here are equal groups of cations in order of their heights as cut, and one may span two planes. It lies on another cut of the crystal than the one that breaks the fewest bonds, on which it ended higher or left its phase. Like films may lie on either cut, and a difference between them can be mainly due to that.", "r²SCAN+rVV10": -175.9, "r²SCAN": -207.1, "PBEsol": -158.1, "LDA": -209.0, "one-shot HSE06": -160.3}, {"member": "ZrO2", "note": "It was cut through a plane of cations, which left at least one face grooved or stepped, with its outer plane only partly filled. Its layers here are equal groups of cations in order of their heights as cut, and one may span two planes. It lies on another cut of the crystal than the one that breaks the fewest bonds, on which it ended higher or left its phase. Like films may lie on either cut, and a difference between them can be mainly due to that.", "r²SCAN+rVV10": -250.2, "r²SCAN": -279.2, "PBEsol": -221.3, "LDA": -274.1, "one-shot HSE06": -228.9}, {"member": "Hf0.5Zr0.5O2", "note": "It was cut through a plane of cations, which left at least one face grooved or stepped, with its outer plane only partly filled. Its layers here are equal groups of cations in order of their heights as cut, and one may span two planes. It lies on another cut of the crystal than the one that breaks the fewest bonds, on which it ended higher or left its phase. Like films may lie on either cut, and a difference between them can be mainly due to that. The bare film that its change counts from lies on another cut of the crystal, so that change includes rearranging the film from one cut to the other. The bare film that its change counts from is only metastable, 0.30 J/m² over one that has left the phase, in r²SCAN+rVV10.", "r²SCAN+rVV10": -213.7, "r²SCAN": -243.8, "PBEsol": -190.4, "LDA": -242.6, "one-shot HSE06": -195.4}], "agreement": {"margin": 3.0, "all methods": {"on_each_member's_sign": {"agree": 3, "disagree": 0}, "on_each_pair's_order": {"agree": 3, "disagree": 0}}, "r²SCAN against r²SCAN+rVV10": {"on_each_member's_sign": {"agree": 3, "disagree": 0}, "on_each_pair's_order": {"agree": 3, "disagree": 0}, "mean_difference": -30.1, "mean_absolute_difference_as_percent_of_the_mean_size": 14.1, "mean_absolute_difference_in_changes_between_members_as_percent_of_their_mean_size": 3.0}, "PBEsol against r²SCAN+rVV10": {"on_each_member's_sign": {"agree": 3, "disagree": 0}, "on_each_pair's_order": {"agree": 3, "disagree": 0}, "mean_difference": 23.3, "mean_absolute_difference_as_percent_of_the_mean_size": 10.9, "mean_absolute_difference_in_changes_between_members_as_percent_of_their_mean_size": 14.9}, "LDA against r²SCAN+rVV10": {"on_each_member's_sign": {"agree": 3, "disagree": 0}, "on_each_pair's_order": {"agree": 3, "disagree": 0}, "mean_difference": -28.6, "mean_absolute_difference_as_percent_of_the_mean_size": 13.4, "mean_absolute_difference_in_changes_between_members_as_percent_of_their_mean_size": 12.4}, "one-shot HSE06 against r²SCAN+rVV10": {"on_each_member's_sign": {"agree": 3, "disagree": 0}, "on_each_pair's_order": {"agree": 3, "disagree": 0}, "mean_difference": 18.4, "mean_absolute_difference_as_percent_of_the_mean_size": 8.6, "mean_absolute_difference_in_changes_between_members_as_percent_of_their_mean_size": 7.7}}}, {"quantity": "the film's gap, in eV", "methods_and_checks": ["Single points, in VASP unless another code is named, on r²SCAN+rVV10 structures that the learned potential PET-MAD searched, at 0 K with static nuclei. One-shot HSE06 is HSE06's energy and levels on r²SCAN+rVV10's orbitals, without self-consistency. The crystals' ionisation energies in HSE06, one-shot or self-consistent, against 9 from photoemission on oxides and GaN: 7% off on average (our mark is 10%), and 3 are too large in size; the changes between them are 71% off (mark 50%), and 24 of 27 go the right way. This missed our marks. A search with twice the effort, from another seed, found a lower form, by over 0.02 J/m², in 3 of 34 films with an ending or moved ions that keep their phase. The largest gain was 0.09 J/m², or 8% of their mean surface energy. The records give the forms so found, but a film with no such start may have missed as much. One-shot gaps are wider than self-consistent ones by 10% in TiO2, 32% in CeO2, and within 5% of them in our other compounds that had both."], "members": [{"member": "HfO2", "note": "A film that we count as having left this phase is 0.03 J/m² lower in r²SCAN+rVV10. It was cut through a plane of cations, which left at least one face grooved or stepped, with its outer plane only partly filled. Its layers here are equal groups of cations in order of their heights as cut, and one may span two planes. It lies on another cut of the crystal than the one that breaks the fewest bonds, on which it ended higher or left its phase. Like films may lie on either cut, and a difference between them can be mainly due to that.", "r²SCAN+rVV10": 5.22, "one-shot HSE06": 6.44}, {"member": "ZrO2", "note": "It was cut through a plane of cations, which left at least one face grooved or stepped, with its outer plane only partly filled. Its layers here are equal groups of cations in order of their heights as cut, and one may span two planes. It lies on another cut of the crystal than the one that breaks the fewest bonds, on which it ended higher or left its phase. Like films may lie on either cut, and a difference between them can be mainly due to that.", "r²SCAN+rVV10": 4.76, "one-shot HSE06": 6.0}, {"member": "Hf0.5Zr0.5O2", "note": "It was cut through a plane of cations, which left at least one face grooved or stepped, with its outer plane only partly filled. Its layers here are equal groups of cations in order of their heights as cut, and one may span two planes. It lies on another cut of the crystal than the one that breaks the fewest bonds, on which it ended higher or left its phase. Like films may lie on either cut, and a difference between them can be mainly due to that. The bare film that its change counts from lies on another cut of the crystal, so that change includes rearranging the film from one cut to the other. The bare film that its change counts from is only metastable, 0.30 J/m² over one that has left the phase, in r²SCAN+rVV10.", "r²SCAN+rVV10": 4.9, "one-shot HSE06": 6.17}], "agreement": {"margin": 0.05, "one-shot HSE06 against r²SCAN+rVV10": {"on_each_member's_sign": {"agree": 3, "disagree": 0}, "on_each_pair's_order": {"agree": 3, "disagree": 0}, "mean_difference": 1.24, "mean_absolute_difference_as_percent_of_the_mean_size": 25.1, "mean_absolute_difference_in_changes_between_members_as_percent_of_their_mean_size": 10.9}}}, {"quantity": "the crystal's ionisation energy through the film's faces, as their mean, in eV", "methods_and_checks": ["Single points, in VASP unless another code is named, on r²SCAN+rVV10 structures that the learned potential PET-MAD searched, at 0 K with static nuclei. One-shot HSE06 is HSE06's energy and levels on r²SCAN+rVV10's orbitals, without self-consistency. The crystals' ionisation energies in HSE06, one-shot or self-consistent, against 9 from photoemission on oxides and GaN: 7% off on average (our mark is 10%), and 3 are too large in size; the changes between them are 71% off (mark 50%), and 24 of 27 go the right way. This missed our marks. A search with twice the effort, from another seed, found a lower form, by over 0.02 J/m², in 3 of 34 films with an ending or moved ions that keep their phase. The largest gain was 0.09 J/m², or 8% of their mean surface energy. The records give the forms so found, but a film with no such start may have missed as much. One-shot gaps are wider than self-consistent ones by 10% in TiO2, 32% in CeO2, and within 5% of them in our other compounds that had both."], "members": [{"member": "HfO2", "note": "A film that we count as having left this phase is 0.03 J/m² lower in r²SCAN+rVV10. It was cut through a plane of cations, which left at least one face grooved or stepped, with its outer plane only partly filled. Its layers here are equal groups of cations in order of their heights as cut, and one may span two planes. It lies on another cut of the crystal than the one that breaks the fewest bonds, on which it ended higher or left its phase. Like films may lie on either cut, and a difference between them can be mainly due to that.", "r²SCAN+rVV10": 9.61, "one-shot HSE06": 10.32}, {"member": "ZrO2", "note": "It was cut through a plane of cations, which left at least one face grooved or stepped, with its outer plane only partly filled. Its layers here are equal groups of cations in order of their heights as cut, and one may span two planes. It lies on another cut of the crystal than the one that breaks the fewest bonds, on which it ended higher or left its phase. Like films may lie on either cut, and a difference between them can be mainly due to that.", "r²SCAN+rVV10": 9.54, "one-shot HSE06": 10.26}, {"member": "Hf0.5Zr0.5O2", "note": "It was cut through a plane of cations, which left at least one face grooved or stepped, with its outer plane only partly filled. Its layers here are equal groups of cations in order of their heights as cut, and one may span two planes. It lies on another cut of the crystal than the one that breaks the fewest bonds, on which it ended higher or left its phase. Like films may lie on either cut, and a difference between them can be mainly due to that. The bare film that its change counts from lies on another cut of the crystal, so that change includes rearranging the film from one cut to the other. The bare film that its change counts from is only metastable, 0.30 J/m² over one that has left the phase, in r²SCAN+rVV10.", "r²SCAN+rVV10": 9.58, "one-shot HSE06": 10.28}], "agreement": {"margin": 0.05, "one-shot HSE06 against r²SCAN+rVV10": {"on_each_member's_sign": {"agree": 3, "disagree": 0}, "on_each_pair's_order": {"agree": 1, "disagree": 0, "too_close_to_tell": 2}, "mean_difference": 0.71, "mean_absolute_difference_as_percent_of_the_mean_size": 7.4, "mean_absolute_difference_in_changes_between_members_as_percent_of_their_mean_size": null}}}, {"quantity": "the mean surface stress, in N/m", "methods_and_checks": ["Single points, in VASP unless another code is named, on r²SCAN+rVV10 structures that the learned potential PET-MAD searched, at 0 K with static nuclei. One-shot HSE06 is HSE06's energy and levels on r²SCAN+rVV10's orbitals, without self-consistency. It hasn't been checked against measurements. A search with twice the effort, from another seed, found a lower form, by over 0.02 J/m², in 3 of 34 films with an ending or moved ions that keep their phase. The largest gain was 0.09 J/m², or 8% of their mean surface energy. The records give the forms so found, but a film with no such start may have missed as much."], "members": [{"member": "HfO2", "note": "A film that we count as having left this phase is 0.03 J/m² lower in r²SCAN+rVV10. It was cut through a plane of cations, which left at least one face grooved or stepped, with its outer plane only partly filled. Its layers here are equal groups of cations in order of their heights as cut, and one may span two planes. It lies on another cut of the crystal than the one that breaks the fewest bonds, on which it ended higher or left its phase. Like films may lie on either cut, and a difference between them can be mainly due to that.", "r²SCAN+rVV10": 0.08}, {"member": "ZrO2", "note": "It was cut through a plane of cations, which left at least one face grooved or stepped, with its outer plane only partly filled. Its layers here are equal groups of cations in order of their heights as cut, and one may span two planes. It lies on another cut of the crystal than the one that breaks the fewest bonds, on which it ended higher or left its phase. Like films may lie on either cut, and a difference between them can be mainly due to that.", "r²SCAN+rVV10": 0.14}, {"member": "Hf0.5Zr0.5O2", "note": "It was cut through a plane of cations, which left at least one face grooved or stepped, with its outer plane only partly filled. Its layers here are equal groups of cations in order of their heights as cut, and one may span two planes. It lies on another cut of the crystal than the one that breaks the fewest bonds, on which it ended higher or left its phase. Like films may lie on either cut, and a difference between them can be mainly due to that. The bare film that its change counts from lies on another cut of the crystal, so that change includes rearranging the film from one cut to the other. The bare film that its change counts from is only metastable, 0.30 J/m² over one that has left the phase, in r²SCAN+rVV10.", "r²SCAN+rVV10": 0.06}]}]}